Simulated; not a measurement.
{"film": "amorphous InGaZnO₄ of low density (4.75 g/cm³)", "defect": "none", "method": "Plane-wave PAW DFT in VASP 6.6.1, with the potentials In_d, Ga_d_GW, Zn, O and H, at 450 eV, in a periodic amorphous cell of about 72 metal atoms, made self-consistent at the one k-point (¼, ¼, ¼). Each run begins with a rough one in PBEsol, which in a charged cell gives a BRMIX warning, as it starts from neutral atoms. Every run is a single point at a structure that r²SCAN relaxed in our DFT code, in a cell that a learned potential had quenched. The O K edge is the absorption of X-rays by one O's 1s electron, in the dipole approximation, as the mean of three polarisations. The cell is made self-consistent, without spin, with a whole 1s electron or half of one taken from that O and from the cell, in the meta-GGA r²SCAN or LAK. With that density held, the empty levels are found at four special k-points. A line's energy is its level, plus the cost in total energy of the whole hole in the same functional, plus one constant for each method, which puts crystalline ZnO's highest peak at 537.6 eV, the median of seven published spectra, which span 1.1 eV. Lines are Gaussians, 1 eV wide at half height, and there are no vibrations or excitations of a second electron. Everything is for 528 to 548 eV. The edge is where the cross-section first reaches 0.25 Mb, the mean energy is weighted by it, and a peak is a maximum that stands out by 3% of the highest. An initial-state shift is the depth of r²SCAN's 1s level with no hole, less the mean in the perfect cell. The O were drawn at random. In, Ga and Zn count as bonded to O within 2.65, 2.35 and 2.5 Å, and to H within 2.45, 2.2 and 2.25, and H to O within 1.3.", "film's_making": "The film is modelled by 8 cubic, periodic and stoichiometric cells of 168 atoms, with no surface and no hydrogen of their own. A learned potential cooled each from a melt, at 10 K/ps from 1,900 to 700 K, in a swollen box that it then released, which left it less dense, with wider voids. r²SCAN relaxed the cells to zero pressure, though a cube keeps a shear stress of about 1 GPa, and aged them: it put a vacancy (neutral, and +2) or a proton at each O, or a hydride beside each metal atom, relaxed, undid that and relaxed again, and kept any form that was over 0.04 eV lower with no O–O or metal–metal bond. A wider search can still find lower ones. A sputtered or ALD film isn't made so, and its structure may differ.", "known_errors": "At three sites in r²SCAN with a whole hole, a 3×3×3 mesh in place of the four k-points changed the cross-section by 1% on average, and moved the edge and peaks by at most 0.1 eV, though a faint peak can come or go. No larger cell was tried, and no second code has repeated a spectrum.", "lab_check": "Six measured peaks of crystalline β-Ga₂O₃, In₂O₃ and Mg(OH)₂ were compared with our nearest ones. On the scale that we had fixed beforehand, from the highest peaks of ZnO and MgO, r²SCAN's with a whole hole were 1.0 eV off on average, or 30% of the peaks' spacing, which misses our bar of 15%. That matched different peaks of MgO, so after seeing the spectra we set the scale here on ZnO alone. On it the miss is 0.5 eV (15%) with a whole hole in either functional, which is no fresh test. Half a hole does as well on the oxides, but gives no separate first peak in the hydroxide. The heights weren't checked, and we found no measured spectrum of a film like these or of a defect.", "series": "O K edges: perfect cells of amorphous InGaZnO₄ of low density (4.75 g/cm³)", "cell": {"name": "cell 6", "atoms": "In24 Ga24 Zn24 O96", "side_Å": 13.84, "film's_density_g/cm³": 4.75}, "atoms": [{"O": "atom 76", "neighbours_(and_how_many_O_each_metal_has)": "Ga at 1.80 Å (4 O), Ga at 1.84 Å (4 O), Zn at 2.03 Å (4 O)", "initial-state_shift_in_r²SCAN_eV": -0.24, "cross-section_in_Mb_at_every_0.5_eV_from_528_eV": {"r²SCAN, whole hole": "0.00 0.00 0.00 0.00 0.00 0.00 0.02 0.08 0.19 0.36 0.49 0.59 0.71 0.76 0.81 0.99 1.13 1.22 1.11 0.89 0.80 0.80 0.79 0.67 0.55 0.51 0.47 0.41 0.36 0.36 0.38 0.38 0.37 0.36 0.36 0.37 0.36 0.32 0.31 0.32 0.33"}, "peaks_in_eV_(and_Mb)": {"r²SCAN, whole hole": "536.5 (1.22)", "r²SCAN, half a hole": "536.8 (1.23), 538.6 (1.22)", "LAK, whole hole": "536.3 (1.16)"}, "edge_eV": {"r²SCAN, whole hole": 532.19, "r²SCAN, half a hole": 532.43, "LAK, whole hole": 532.08}, "mean_energy_eV": {"r²SCAN, whole hole": 538.66, "r²SCAN, half a hole": 539.22, "LAK, whole hole": 538.61}}, {"O": "atom 110", "neighbours_(and_how_many_O_each_metal_has)": "Zn at 1.84 Å (3 O), Zn at 1.85 Å (4 O), Zn at 1.96 Å (4 O)", "initial-state_shift_in_r²SCAN_eV": -0.29, "cross-section_in_Mb_at_every_0.5_eV_from_528_eV": {"r²SCAN, whole hole": "0.00 0.00 0.00 0.00 0.01 0.04 0.09 0.20 0.42 0.64 0.80 0.90 0.89 0.89 0.89 0.85 0.75 0.64 0.51 0.42 0.47 0.58 0.65 0.65 0.54 0.48 0.48 0.48 0.46 0.44 0.43 0.40 0.40 0.39 0.39 0.40 0.41 0.43 0.45 0.46 0.45"}, "peaks_in_eV_(and_Mb)": {"r²SCAN, whole hole": "533.6 (0.90), 539.2 (0.66)", "r²SCAN, half a hole": "535.4 (0.98), 539.1 (0.81)", "LAK, whole hole": "533.5 (0.89), 539.1 (0.65)"}, "edge_eV": {"r²SCAN, whole hole": 531.65, "r²SCAN, half a hole": 531.58, "LAK, whole hole": 531.45}, "mean_energy_eV": {"r²SCAN, whole hole": 538.7, "r²SCAN, half a hole": 538.9, "LAK, whole hole": 538.59}}, {"O": "atom 111", "neighbours_(and_how_many_O_each_metal_has)": "Zn at 1.89 Å (4 O), In at 2.07 Å (5 O), In at 2.23 Å (5 O)", "initial-state_shift_in_r²SCAN_eV": -0.58, "cross-section_in_Mb_at_every_0.5_eV_from_528_eV": {"r²SCAN, whole hole": "0.00 0.00 0.00 0.01 0.04 0.14 0.27 0.47 0.74 0.85 0.77 0.75 0.82 0.80 0.67 0.60 0.59 0.58 0.60 0.65 0.66 0.62 0.57 0.51 0.47 0.47 0.49 0.45 0.38 0.33 0.32 0.33 0.33 0.34 0.35 0.35 0.33 0.32 0.36 0.43 0.48"}, "peaks_in_eV_(and_Mb)": {"r²SCAN, whole hole": "532.4 (0.85), 534.2 (0.83), 537.9 (0.66), 545.2 (0.35)", "r²SCAN, half a hole": "532.4 (0.82), 534.2 (0.99), 537.8 (0.81)", "LAK, whole hole": "532.3 (0.85), 533.9 (0.83), 537.8 (0.64), 545.2 (0.35)"}, "edge_eV": {"r²SCAN, whole hole": 530.94, "r²SCAN, half a hole": 530.93, "LAK, whole hole": 530.82}, "mean_energy_eV": {"r²SCAN, whole hole": 538.14, "r²SCAN, half a hole": 538.3, "LAK, whole hole": 538.06}}, {"O": "atom 130", "neighbours_(and_how_many_O_each_metal_has)": "Ga at 1.80 Å (4 O), In at 2.17 Å (5 O), In at 2.29 Å (5 O)", "initial-state_shift_in_r²SCAN_eV": -0.28, "cross-section_in_Mb_at_every_0.5_eV_from_528_eV": {"r²SCAN, whole hole": "0.00 0.00 0.00 0.00 0.01 0.06 0.19 0.45 0.82 1.01 1.02 0.89 0.66 0.55 0.57 0.54 0.48 0.46 0.49 0.58 0.70 0.79 0.79 0.72 0.60 0.48 0.39 0.32 0.31 0.31 0.34 0.38 0.39 0.36 0.36 0.39 0.42 0.43 0.45 0.47 0.48"}, "peaks_in_eV_(and_Mb)": {"r²SCAN, whole hole": "532.7 (1.03), 538.7 (0.80), 543.8 (0.39)", "r²SCAN, half a hole": "533.3 (1.20), 539.0 (0.93), 543.4 (0.46)", "LAK, whole hole": "532.6 (0.97), 535.2 (0.57), 538.6 (0.73), 543.7 (0.40)"}, "edge_eV": {"r²SCAN, whole hole": 531.15, "r²SCAN, half a hole": 531.15, "LAK, whole hole": 531.03}, "mean_energy_eV": {"r²SCAN, whole hole": 538.39, "r²SCAN, half a hole": 538.54, "LAK, whole hole": 538.37}}, {"O": "atom 100", "neighbours_(and_how_many_O_each_metal_has)": "Zn at 2.08 Å (4 O), In at 2.08 Å (5 O), In at 2.12 Å (4 O), Ga at 2.12 Å (5 O)", "initial-state_shift_in_r²SCAN_eV": 0.15, "cross-section_in_Mb_at_every_0.5_eV_from_528_eV": {"r²SCAN, whole hole": "0.00 0.00 0.00 0.00 0.01 0.05 0.15 0.27 0.48 0.66 0.68 0.70 0.77 0.78 0.81 0.88 0.81 0.66 0.63 0.74 0.79 0.77 0.73 0.64 0.57 0.53 0.50 0.47 0.45 0.43 0.46 0.44 0.38 0.32 0.31 0.32 0.35 0.37 0.34 0.32 0.32"}, "peaks_in_eV_(and_Mb)": {"r²SCAN, whole hole": "535.5 (0.88), 538.0 (0.79), 543.1 (0.46), 546.4 (0.37)", "r²SCAN, half a hole": "535.4 (0.99), 538.5 (0.92), 546.0 (0.43)", "LAK, whole hole": "535.3 (0.84), 537.8 (0.75), 543.0 (0.46), 546.1 (0.35)"}, "edge_eV": {"r²SCAN, whole hole": 531.45, "r²SCAN, half a hole": 531.27, "LAK, whole hole": 531.39}, "mean_energy_eV": {"r²SCAN, whole hole": 538.46, "r²SCAN, half a hole": 538.69, "LAK, whole hole": 538.41}}, {"O": "atom 122", "neighbours_(and_how_many_O_each_metal_has)": "Zn at 2.00 Å (4 O), Zn at 2.05 Å (4 O), In at 2.11 Å (6 O), In at 2.15 Å (5 O)", "initial-state_shift_in_r²SCAN_eV": -0.12, "cross-section_in_Mb_at_every_0.5_eV_from_528_eV": {"r²SCAN, whole hole": "0.00 0.00 0.00 0.00 0.00 0.02 0.07 0.17 0.34 0.51 0.69 1.01 1.17 0.91 0.64 0.57 0.63 0.70 0.73 0.77 0.74 0.67 0.63 0.61 0.61 0.65 0.68 0.65 0.56 0.46 0.38 0.36 0.36 0.35 0.34 0.33 0.33 0.30 0.29 0.31 0.30"}, "peaks_in_eV_(and_Mb)": {"r²SCAN, whole hole": "533.9 (1.17), 537.6 (0.77), 541.0 (0.68)", "r²SCAN, half a hole": "533.8 (1.13), 537.8 (0.91), 541.2 (0.87)", "LAK, whole hole": "533.8 (1.14), 537.5 (0.73), 541.1 (0.66)"}, "edge_eV": {"r²SCAN, whole hole": 531.76, "r²SCAN, half a hole": 531.65, "LAK, whole hole": 531.73}, "mean_energy_eV": {"r²SCAN, whole hole": 538.52, "r²SCAN, half a hole": 538.75, "LAK, whole hole": 538.5}}, {"O": "atom 143", "neighbours_(and_how_many_O_each_metal_has)": "Ga at 1.85 Å (4 O), Ga at 1.88 Å (4 O), In at 2.20 Å (6 O)", "initial-state_shift_in_r²SCAN_eV": -0.25, "cross-section_in_Mb_at_every_0.5_eV_from_528_eV": {"r²SCAN, whole hole": "0.00 0.00 0.00 0.00 0.00 0.00 0.02 0.07 0.16 0.32 0.51 0.73 0.88 0.95 1.06 1.14 1.07 0.94 0.79 0.67 0.64 0.74 0.86 0.89 0.77 0.60 0.47 0.42 0.38 0.32 0.29 0.27 0.28 0.30 0.30 0.31 0.32 0.31 0.30 0.29 0.30"}, "peaks_in_eV_(and_Mb)": {"r²SCAN, whole hole": "535.5 (1.14), 539.3 (0.90)", "r²SCAN, half a hole": "536.0 (1.21), 539.5 (1.14)", "LAK, whole hole": "535.5 (1.16), 539.3 (0.88)"}, "edge_eV": {"r²SCAN, whole hole": 532.3, "r²SCAN, half a hole": 532.4, "LAK, whole hole": 532.26}, "mean_energy_eV": {"r²SCAN, whole hole": 538.44, "r²SCAN, half a hole": 538.9, "LAK, whole hole": 538.44}}, {"O": "atom 77", "neighbours_(and_how_many_O_each_metal_has)": "In at 2.01 Å (5 O), In at 2.09 Å (6 O), In at 2.11 Å (6 O)", "initial-state_shift_in_r²SCAN_eV": -0.07, "cross-section_in_Mb_at_every_0.5_eV_from_528_eV": {"r²SCAN, whole hole": "0.00 0.00 0.00 0.00 0.01 0.05 0.13 0.24 0.46 0.78 0.99 1.08 1.01 0.78 0.66 0.59 0.53 0.51 0.56 0.63 0.66 0.61 0.61 0.61 0.54 0.52 0.53 0.52 0.48 0.41 0.32 0.29 0.29 0.30 0.29 0.28 0.27 0.30 0.35 0.37 0.36"}, "peaks_in_eV_(and_Mb)": {"r²SCAN, whole hole": "533.6 (1.09), 537.9 (0.66)", "r²SCAN, half a hole": "533.8 (1.22), 538.9 (0.80)", "LAK, whole hole": "533.6 (1.09), 537.8 (0.60)"}, "edge_eV": {"r²SCAN, whole hole": 531.54, "r²SCAN, half a hole": 531.49, "LAK, whole hole": 531.49}, "mean_energy_eV": {"r²SCAN, whole hole": 538.17, "r²SCAN, half a hole": 538.35, "LAK, whole hole": 538.12}}], "mean_spectrum_of_those_atoms": {"cross-section_in_Mb_at_every_0.5_eV_from_528_eV": {"r²SCAN, whole hole": "0.00 0.00 0.00 0.00 0.01 0.05 0.12 0.24 0.45 0.64 0.74 0.83 0.86 0.80 0.76 0.77 0.75 0.71 0.68 0.67 0.68 0.70 0.70 0.66 0.58 0.53 0.50 0.47 0.42 0.38 0.37 0.36 0.35 0.34 0.34 0.34 0.35 0.35 0.36 0.37 0.38", "r²SCAN, half a hole": "0.00 0.00 0.00 0.00 0.02 0.07 0.14 0.25 0.41 0.56 0.68 0.84 0.90 0.84 0.82 0.85 0.84 0.81 0.79 0.80 0.84 0.89 0.90 0.84 0.76 0.71 0.66 0.61 0.54 0.49 0.46 0.44 0.42 0.40 0.40 0.40 0.39 0.39 0.40 0.41 0.41", "LAK, whole hole": "0.00 0.00 0.00 0.00 0.02 0.06 0.14 0.28 0.49 0.64 0.73 0.82 0.83 0.76 0.75 0.76 0.73 0.68 0.64 0.63 0.64 0.66 0.67 0.63 0.55 0.51 0.49 0.45 0.41 0.38 0.36 0.35 0.35 0.34 0.34 0.34 0.34 0.34 0.35 0.36 0.37"}, "peaks_in_eV_(and_Mb)": {"r²SCAN, whole hole": "533.9 (0.87), 538.8 (0.71)", "r²SCAN, half a hole": "533.9 (0.90), 538.8 (0.90)", "LAK, whole hole": "533.8 (0.84), 538.9 (0.67)"}, "edge_eV": {"r²SCAN, whole hole": 531.52, "r²SCAN, half a hole": 531.49, "LAK, whole hole": 531.42}, "mean_energy_eV": {"r²SCAN, whole hole": 538.44, "r²SCAN, half a hole": 538.71, "LAK, whole hole": 538.39}}, "run_times": ["r²SCAN ground state, with core levels and field gradients, in VASP (168 atoms): 1,453 s on 16 vCPUs (Intel Xeon).", "r²SCAN single point with a core hole, and its absorption at that density, in VASP, 8 runs (168 atoms): 1,696 to 4,411 s each on 16 vCPUs (AMD EPYC, Intel Xeon).", "r²SCAN single point with half a core hole, and its absorption at that density, in VASP, 8 runs (168 atoms): 2,481 to 4,308 s each on 16 vCPUs (AMD EPYC, Intel Xeon).", "LAK single point with a core hole, and its absorption at that density, in VASP, 8 runs (168 atoms): 1,940 to 3,165 s each on 16 vCPUs (AMD EPYC, Intel Xeon).", "LAK ground state, with core levels and field gradients, in VASP (168 atoms): 980 s on 16 vCPUs (AMD EPYC)."]}